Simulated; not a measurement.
{"formula": "Ba3InS4Cl", "space_group": "I4/mcm", "property": "relaxed structure and ground state", "method": {"name": "B3LYP", "program": "dft", "in_general": "The crystal is relaxed with density functional theory in a plane-wave PAW code, using B3LYP, a hybrid functional that was fitted to molecules, with a fifth of exact exchange, with spin. DFT starts from a learned potential's guess (PET-MAD or PET-OMat) where that lies near the starting structure, and from the starting structure too where the guess goes far. A few collinear magnetic orders are tried wherever a moment survives, and the relaxation keeps the starting symmetry unless such an order lowers it. All this is at 0 K, for perfectly ordered crystals, without zero-point energy, spin–orbit coupling, a Hubbard U or long-range dispersion forces. Here r²SCAN relaxes each crystal first and searches its magnetic orders. B3LYP then relaxes it again on a coarser k-mesh, and its energy is corrected to the usual mesh by the change that r²SCAN shows between the two. In HSE06, where we tested it, that leaves an error of about 2 meV per atom in an insulator, and up to 20 in a metal. Where both functionals give a crystal no moments and a gap of over 0.15 eV, and r²SCAN shows that the coarser mesh displaces its structure, that is corrected in the same way."}, "values": {"volume_Å3_per_atom": 29.95, "density_g_per_cm3": 4.25, "formation_energy_eV_per_atom": -2.041, "band_gap_eV": 4.27, "least_direct_gap_eV": 4.31, "magnetic_order": "none"}, "structure": {"cell": {"a": 8.572, "c": 14.671}, "sites": [["Ba", "4a", 0, 0, 0.25], ["Ba", "8h", 0.157, 0.657, 0], ["In", "4b", 0, 0.5, 0.25], ["S", "16l", 0.1558, 0.6558, 0.358], ["Cl", "4c", 0, 0, 0]], "relaxed_in": "B3LYP", "starting_structure": "a measured one from the Crystallography Open Database", "before_relaxation": {"space_group": "I4/mcm", "cell": {"a": 8.361, "c": 14.381}, "sites": [["Ba", "4a", 0, 0, 0.25], ["Ba", "8h", 0.1543, 0.6543, 0], ["In", "4b", 0, 0.5, 0.25], ["S", "16l", 0.1579, 0.6579, 0.3578], ["Cl", "4c", 0, 0, 0]]}}, "measured": ["Measured at an unlisted temperature: a = 8.361 Å and c = 14.381 Å (Pan et al., Journal of Solid State Chemistry, 2014; COD 1562238). The relaxed volume is 7.2% larger. In the measured cell, the relaxed fractional coordinates put every atom within 0.04 Å of its measured place."], "notes_on_the_results": {"notes": ["Relaxed Ba₃InS₄Cl: space group I4/mcm, 18 atoms in the primitive cell, 29.95 Å³ per atom, 4.25 g/cm³", "Neighbours: Ba1 has 8 S at 3.61 Å and 2 Cl at 3.67 Å. Ba2 has 6 S (2 at 3.08 and 4 at 3.40 Å) and 2 Cl at 3.23 Å. In has 4 S at 2.47 Å [InS₄ tetrahedron, angles 100 to 114°]. S has 1 In at 2.47 Å and 5 Ba (1 at 3.08, 2 at 3.40 and 2 at 3.61 Å). Cl has 6 Ba (4 at 3.23 and 2 at 3.67 Å). The shortest Ba–Ba distance is 3.81 Å.", "Formation energy: −2.041 eV per atom, from bcc Ba (space group Im-3m), tetragonal In (space group I4/mmm), orthorhombic S₈ (space group Fddd) and Cl₂ molecules.", "Magnetism: no moments.", "r²SCAN had relaxed the crystal to 28.46 Å³ per atom.", "Band gap (B3LYP): 4.27 eV, indirect, from Γ to the zone-boundary point k = (0, 0, 1). The least direct gap is 4.31 eV, at the zone-boundary point k = (0, 0, 1). On this structure r²SCAN's gap is 3.32 eV, from the zone-boundary point k = (0.5, 0.5, 0) to the zone-boundary point k = (0, 0, 1), and its least direct gap is 3.33 eV. Here k is in the reciprocal axes of the conventional cell."]}, "run_times": {"this_calculation": ["r²SCAN single point, 4 runs (18 atoms): from 9 s to 16 s (both of those: 75 k-points) on 4 vCPUs (AMD EPYC), summing to 45 s.", "r²SCAN relaxation (18 atoms, 16 k-points, 4 steps): 9 s on 4 vCPUs (AMD EPYC).", "B3LYP relaxation (18 atoms, 2×2×2 k-mesh, 5 steps): 50 s on 16 vCPUs (Intel Xeon).", "r²SCAN single point with band energies, 2 runs (18 atoms, 16 k-points): 7 s (bands at 38 k-points) and 13 s (bands at 24 k-points) on 16 vCPUs.", "B3LYP single point with band energies (18 atoms, 16 k-points, bands at 2 k-points): 32 s on 16 vCPUs (AMD EPYC).", "Together these used 31 vCPU-minutes."]}}